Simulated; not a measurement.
{"formula": "Cs6H2Br3F", "space_group": "C2/m", "property": "effective masses", "method": {"name": "r²SCAN+rVV10 without spin–orbit coupling or phonons, as the bare bands' conductivity masses, averaged over each edge's carriers at 300 K", "program": "The DFT code and BoltzTraP2 26.3.1", "known_error": "We have no test on bands as narrow as its holes', whose masses depend strongly on the functional, and whose real carriers often hop as small polarons, while in our tests the electrons' masses of 12 semiconductors were 8% off HSE06's."}, "notes": ["A carrier's mass is the harmonic mean over directions.", "The distance to the next band is the least at one k-point, among the states within 0.1 eV of the edge.", "Values are capped at 50 mₑ. A heavier mass is only rough, and the interpolation's noise can make it far too light.", "Coordinates of k are in the reciprocal axes of the conventional cell.", "The remaining notes are on the crystal's structure and ground state.", "The gap in r²SCAN+rVV10 is typically 20 to 30% too narrow, by our tests."], "structure": {"cell": {"a": 20.683, "b": 4.686, "c": 9.525, "beta": 104.46}, "sites": [["Cs", "4i", 0.1518, 0, 0.598], ["Cs", "4i", 0.1759, 0, 0.0593], ["Cs", "4i", 0.4945, 0, 0.2824], ["H", "4i", 0.3366, 0, 0.1723], ["Br", "2a", 0, 0, 0], ["Br", "4i", 0.3299, 0, 0.6675], ["F", "2c", 0, 0, 0.5]], "relaxed_in": "r²SCAN+rVV10", "starting_structure": "a calculated one from the Alexandria database"}, "values": {"electron_mass_mₑ": 0.65, "electron_masses_by_direction_mₑ": {"along b": 0.58, "at 3° from the normal to the ab plane": 0.64, "at 3° from a": 0.75}, "electron_density_of_states_mass_mₑ": 0.63, "effective_density_of_conduction_states_at_300_K_per_cm3": 1.3e+19, "conduction_bottom_at": "zone-boundary point k = (1, 0, −0.5)", "distance_to_the_next_conduction_band_eV": 0.29, "hole_mass_mₑ": 11, "hole_masses_by_direction_mₑ": {"along b": 6.5, "at 3° from c": 10, "at 3° from the normal to the bc plane": "over 50"}, "hole_density_of_states_mass_mₑ": 11, "effective_density_of_valence_states_at_300_K_per_cm3": 9.4e+20, "valence_top_at": "zone-boundary point k = (0.5, 0.5, −0.5)", "distance_to_the_next_valence_band_eV": 0.0}, "ground_state": {"method": "r²SCAN+rVV10", "program": "dft", "energy_above_hull_meV_per_atom": 48, "magnetic_order": "none"}, "notes_on_the_results": {"notes": ["Holes, whose edge lies at the zone-boundary point k = (0.5, 0.5, −0.5): 6.52 mₑ along b, 10.1 at 3° from c and 53 at 3° from the normal to the bc plane, with a harmonic mean of 11.1. Their density-of-states mass, with all bands and valleys, is 11.2 mₑ. At the edge's own wavevector, the next band lies 0.03 eV lower. Among the states within 0.1 eV of the edge, that vertical distance falls to zero."]}, "run_times": {"this_property": ["r²SCAN+rVV10 single point with band energies, 5 runs (12 atoms, 24 k-points): from 7 s (bands at 40 k-points) to 33 s (bands at 320 k-points) on 16 vCPUs (Intel Xeon), summing to 1.9 min.", "BoltzTraP2, band interpolation and Boltzmann transport (12 atoms, 4 bands, 404 irreducible k-points): 3 s on 4 vCPUs (AMD EPYC).", "Together these used 31 vCPU-minutes."]}}